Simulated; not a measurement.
{"formula": "Dy5Tc2O12", "space_group": "C2/m", "property": "effective masses", "method": {"name": "r²SCAN without spin–orbit coupling or phonons, as the bare bands' conductivity masses, averaged over each edge's carriers at 300 K", "program": "Our DFT code and BoltzTraP2 26.3.1"}, "notes": ["A carrier's mass is the harmonic mean over directions.", "The distance to the next band is the least at one k-point, among the states within 0.1 eV of the edge.", "The masses are averaged over magnetic domains.", "Real 4f levels, which are left out, can lie within the gap, and then take the place of a band edge.", "The moments are held in their order, which a real crystal may have lost at 300 K. Another order, even of nearly the same energy, can halve or double a heavy mass.", "The remaining notes are on the crystal's structure and ground state.", "Dy is calculated as trivalent, with its 4f electrons held in the core, so their moment and levels are left out. Its PAW file is pslibrary's, regenerated with an added f projector that was set by agreement with VASP.", "r²SCAN can choose the wrong magnetic order, or give one to a crystal that really has none."], "caution": "Some of these results are doubtful; see the notes after them.", "structure": {"cell": {"a": 12.334, "b": 5.659, "c": 7.429, "beta": 107.8}, "sites": [["Dy", "2a", 0, 0, 0], ["Dy", "4i", 0.3038, 0, 0.1418], ["Dy", "4i", 0.3132, 0, 0.6728], ["Tc", "4h", 0, 0.2213, 0.5], ["O", "4i", 0.0004, 0, 0.2983], ["O", "4i", 0.4989, 0, 0.3225], ["O", "8j", 0.154, 0.2518, 0.0743], ["O", "8j", 0.1643, 0.2525, 0.5832]], "relaxed_in": "r²SCAN", "starting_structure": "a calculated one from the Open Quantum Materials Database"}, "values": {"electron_mass_mₑ": 20, "electron_masses_by_direction_mₑ": {"along b": 14, "at 6° from a": 20, "at 6° from the normal to the ab plane": 33}, "electron_density_of_states_mass_mₑ": 8.3, "effective_density_of_conduction_states_at_300_K_per_cm3": 6e+20, "distance_to_the_next_conduction_band_of_its_spin_eV": 0.94, "hole_mass_mₑ": 4.5, "hole_masses_by_direction_mₑ": {"at 2° from a": 2.2, "along b": 9.0, "at 2° from the normal to the ab plane": 10}, "hole_density_of_states_mass_mₑ": 5.4, "effective_density_of_valence_states_at_300_K_per_cm3": 3.2e+20, "distance_to_the_next_valence_band_of_its_spin_eV": 0.05}, "ground_state": {"method": "r²SCAN", "program": "our DFT code", "energy_above_hull_meV_per_atom": 0, "magnetic_order_without_4f_moments": "antiferromagnetic"}, "notes_on_the_results": {"notes": ["The gap of these bands, 0.16 eV, is well under HSE06's, 1.20, but HSE06 can overstate the gaps of such compounds, so either may be the nearer.", "The real crystal may be a metal, without these band edges.", "The magnetic cell is twice as large as the crystal's primitive cell. That folds the bands, so the next band can be the same one, brought from another wavevector.", "The remaining notes are on the crystal's structure and ground state.", "Without a U, the gap in r²SCAN of a compound with moments on an open d shell can be several times too narrow."], "on_the_method": {"known_error": "We have no test on magnets or on bands as narrow as its electrons' and holes', whose masses depend strongly on the functional, and whose real carriers often hop as small polarons."}}, "run_times": {"this_property": ["Our DFT code, r²SCAN single point with band energies, 5 runs (38 atoms, 90 k-points, spin-polarised): from 85 s (bands at 55 k-points) to 3.7 min (bands at 320 k-points) on 16 vCPUs (Intel Xeon), summing to 13 min.", "BoltzTraP2, band interpolation and Boltzmann transport (38 atoms, 8 bands, 307 irreducible k-points): 7 s on 4 vCPUs (AMD EPYC).", "Together these used 3.6 vCPU-hours."]}}